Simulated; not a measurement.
{"formula": "Ti2Ni5Rh", "space_group": "Pbam", "property": "magnetic ground state among collinear orders", "method": {"name": "r²SCAN", "program": "dft", "known_error": "On metals of V to Ni other than oxides and halides in our tests, it told rightly whether a magnet has a net moment or is an antiferromagnet in 82 of 96, made strong magnets' net moments 14% too large on average, and gave moments to 13 of 22 that have no magnetic order. Its competing phases and elements may have used any of our builds. Put on one zero, their energies agreed within 0.13 meV per atom in nine of ten, but about one magnetic run in fifty ended in another state."}, "notes": ["The moments are spins alone, and a site's is that within a sphere whose radius is about 0.4 of its atom's shortest bond.", "A label such as Ni1 counts that element's sites, in the structure's order.", "Moments that are too large can reverse the polarisation's sign, as they do in iron.", "In our tests r²SCAN made most magnetic metals' net moments too large, a few by over half. A weak moment can be several times too large, and even a large one may not be real."], "caution": "Some of these results are doubtful; see the notes after them.", "structure": {"cell": {"a": 5.147, "b": 10.272, "c": 3.587}, "sites": [["Ti", "4g", 0.2477, 0.3741, 0], ["Ni", "2b", 0, 0, 0.5], ["Ni", "4g", 0.2384, 0.1294, 0], ["Ni", "4h", 0.0103, 0.7528, 0.5], ["Rh", "2d", 0, 0.5, 0.5]], "relaxed_in": "r²SCAN", "starting_structure": "a calculated one from the Alexandria database"}, "values": {"magnetic_order": "ferromagnetic", "kind_of_order_is_decided_in_this_method": false, "net_moment_μB_per_formula_unit": 0.55, "magnetisation_T": 0.068, "site_moments_μB": {"Ti": -0.08, "Ni1": 0.16, "Ni2": 0.16, "Ni3": 0.15, "Rh": 0.09}, "spin_polarisation_at_fermi_level_percent": -70, "list_of_orders": [{"order": "parallel spins", "energy_meV_per_magnetic_atom": 0}, {"order": "no moments", "energy_meV_per_magnetic_atom": 1.7}]}, "ground_state": {"method": "r²SCAN", "program": "dft", "energy_above_hull_meV_per_atom": 5}, "notes_on_the_results": {"notes": ["By their coarse meshes of k-points, the list's energies can be several meV off.", "The polarisation is averaged over about 0.1 eV, and is negative since it favours the minority spin.", "The magnetic order is undecided, since the lowest states are too close to rank with confidence. One of them has no moments, and the values are for another. DFT often gives a metal weak moments that the real one lacks, so this one's may not be real.", "This is the lowest state found from 67 collinear starts. The list's distances and energies, per Ni or Rh atom, are from rougher runs with fewer k-points, on the structure relaxed from parallel spins. With the two compared states relaxed and with the full k-points, the best other state lies 1.6 meV per Ni or Rh atom higher."]}}